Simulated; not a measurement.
{"formula": "C6H7BrO3", "space_group": "P2_12_12_1", "property": "orbital make-up of the electronic states", "method": {"name": "r²SCAN+rVV10, with Löwdin's projections of the states", "program": "our DFT code", "known_error": "In our tests on 61 crystals, our DFT code and VASP agreed within 0.05 eV on a centre and 1 point on a share nine times in ten, but another choice of orbitals often changes a share by 10 to 60% of itself, and typically moves a centre by 0.1 eV, or by 0.3 for an early metal's d and 0.7 for a metal's p."}, "notes": ["Our DFT code projects the states on free atoms' orbitals, made orthogonal by Löwdin's method, and our own script averages over energy, so counts and shares are approximate.", "A shell's centre is the mean energy of the middle 80% of its filled states, over all its element's atoms, and its marks are the means around their 10% and 90% points. Its count includes its share of the bonds, so a formally empty shell has one too.", "What a shell has below the lowest energy that is counted, as in the 2s bands of N, O and F, is left out, so its count can be short.", "Energies are from the valence-band top, and states are counted down to −12 eV. A shell may have gaps between its marks, so its centre is a mean and needn't be a level. Weight in a distant band can pull a mark far out, and the centre too.", "The shares of the highest filled and the lowest empty state are means over any states that are degenerate with them. Those within 0.3 eV can differ, since a flatter band nearby can outweigh that state.", "The rest of the states lies in shells that aren't named, such as most elements' outer s, or in no orbital, as between the atoms.", "These states are calculated without spin–orbit coupling, which would split Br 4p.", "The remaining notes are on the crystal's structure and ground state.", "In a crystal of molecules, the gap in r²SCAN+rVV10 was typically 35 to 45% narrower than by G₀W₀ in our tests."], "values": {"filled_shells": {"C 2p": {"electrons_per_atom": 2.6, "centre_eV": -4.94, "lower_mark_eV": -8.9, "upper_mark_eV": -1.1}, "H 1s": {"electrons_per_atom": 0.6, "centre_eV": -5.6, "lower_mark_eV": -9.2, "upper_mark_eV": -1.6}, "O 2p": {"electrons_per_atom": 4.6, "centre_eV": -3.6, "lower_mark_eV": -8.1, "upper_mark_eV": -0.7}, "Br 4p": {"electrons_per_atom": 5.0, "centre_eV": -1.88, "lower_mark_eV": -5.0, "upper_mark_eV": -0.3}}, "shares_within_0.3_eV_of_the_valence_band_top_percent": {"C 2p": 46, "Br 4p": 38, "O 2p": 12, "H 1s": 3, "the rest": 1}, "shares_within_0.3_eV_of_the_conduction_band_bottom_percent": {"C 2p": 68, "H 1s": 7, "Br 4p": 7, "O 2p": 3, "the rest": 15}, "shares_of_the_highest_filled_state_percent": {"C 2p": 56, "Br 4p": 33, "O 2p": 7, "H 1s": 3, "the rest": 1}, "shares_of_the_lowest_empty_state_percent": {"C 2p": 65, "Br 4p": 8, "H 1s": 8, "O 2p": 2, "the rest": 17}}, "structure": {"cell": {"a": 6.341, "b": 8.372, "c": 12.366}, "sites": [["C", "4a", 0.0235, 0.1794, 0.1755], ["C", "4a", 0.0422, 0.5949, 0.4089], ["C", "4a", 0.1025, 0.4437, 0.8282], ["C", "4a", 0.1147, 0.7229, 0.2307], ["C", "4a", 0.1725, 0.3553, 0.7331], ["C", "4a", 0.2374, 0.4643, 0.9278], ["H", "4a", 0.0653, 0.9589, 0.6573], ["H", "4a", 0.0922, 0.2513, 0.3917], ["H", "4a", 0.0552, 0.3065, 0.6779], ["H", "4a", 0.1363, 0.8533, 0.23], ["H", "4a", 0.1842, 0.2231, 0.1806], ["H", "4a", 0.1672, 0.3969, 0.9949], ["H", "4a", 0.1613, 0.6483, 0.0226], ["O", "4a", 0.0158, 0.6733, 0.132], ["O", "4a", 0.1795, 0.5268, 0.7352], ["O", "4a", 0.2369, 0.6296, 0.9536], ["Br", "4a", 0.1533, 0.0412, 0.9791]], "relaxed_in": "r²SCAN+rVV10", "starting_structure": "a measured one from the Crystallography Open Database"}, "ground_state": {"method": "r²SCAN+rVV10", "program": "our DFT code", "energy_above_hull_meV_per_atom": 347, "magnetic_order": "none"}, "notes_on_the_results": {"notes": ["The remaining notes are on the crystal's structure and ground state.", "Its volume ends 5% smaller than in the measured structure from which it began. The calculation leaves out thermal and zero-point expansion."]}, "run_times": {"this_property": ["Our DFT code, r²SCAN+rVV10 single point with density of states (68 atoms, 36 k-points, 315-point k-mesh for the density of states): 3.0 min on 16 vCPUs (Intel Xeon)."]}}